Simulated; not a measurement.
{"formula": "Na4PbO4", "space_group": "P-1", "property": "point defect", "of": {"defect": "Mn on Pb's site"}, "method": {"name": "HSE06 supercell at one k-point, with the atoms held where r²SCAN left them after a search in PBEsol, and corrected for its size", "program": "VASP 6.6.1, with our DFT code for the band gap and the permittivities, and pydefect 0.10.1 for the correction", "known_error": "Twelve levels of V to Ni in five semiconductors, none an oxide or halide, lay 0.2 eV too near the valence band on average and up to 0.75."}, "notes": ["Charges from +3 to +1 were calculated, in a supercell of 54 atoms whose images lie 9.8 Å apart. There, at one mean-value k-point, away from Γ, VASP relaxed 16 defect structures with PBEsol, and then, with r²SCAN, the best at each charge that the defect held. A relaxation stops, often at its first step in the second functional, once it is predicted to gain under 4 meV more in the first or 8 meV in the second, and that gain is counted. One that runs out of steps may have up to 50 meV left. The size correction (after Kumagai and Oba) uses a static permittivity of 6.7 to 8.5 by axis.", "Only the nearest neighbours are listed, so longer bonds may be left out.", "In such a compound of Pb, HSE06's gap may be too wide as well as too narrow, and the levels' depths err with it.", "The remaining notes are on the crystal's structure and ground state.", "The gap in r²SCAN is typically 20 to 30% too narrow, by our tests."], "caution": "Some of these results are doubtful; see the notes after them.", "values": {"host_band_gap_eV": 2.81, "stable_charges": [1, 0], "further_charges_may_be_stable": true, "transition_levels": [{"charges": "+1/0", "above_valence_band_eV": null, "below_conduction_band_eV": null}]}, "structure": {"cell": {"a": 5.931, "b": 5.936, "c": 8.965, "alpha": 70.93, "beta": 82.49, "gamma": 68.76}, "sites": [["Na", "2i", 0.2214, 0.1121, 0.2054], ["Na", "2i", 0.2357, 0.9808, 0.5677], ["Na", "2i", 0.2461, 0.564, 0.4086], ["Na", "2i", 0.2518, 0.7481, 0.9949], ["Pb", "2i", 0.225, 0.3389, 0.7709], ["O", "2i", 0.0107, 0.1155, 0.8041], ["O", "2i", 0.0147, 0.685, 0.6225], ["O", "2i", 0.3419, 0.348, 0.9734], ["O", "2i", 0.4915, 0.1996, 0.6146]], "relaxed_in": "r²SCAN", "starting_structure": "a calculated one from the Materials Project"}, "ground_state": {"method": "r²SCAN", "program": "our DFT code", "energy_above_hull_meV_per_atom": 22, "magnetic_order": "none"}, "notes_on_the_results": {"notes": ["VASP then ran HSE06 on three of the defect's structures and on the perfect cell, with the atoms held. Those are the states that were stable in r²SCAN or might become so, with any other spin that lay lowest in PBEsol but that neither of the two could hold, and the hybrid hasn't tested any other charge. The valence-band top is the perfect cell's highest level, moved by r²SCAN's step from its k-point to the true top, and the gap of 2.8 eV is HSE06's by our DFT code. These values leave out spin–orbit coupling, which hardly changes the ground state's gap.", "As the Fermi level rises through the gap, the defect's charge goes from +1 to 0. (+1/0) isn't settled: at a charge of 0, a further electron may well be held like the one before it, but this method can't show by how much. It isn't known whether the defect can turn negative.", "Counting from the valence-band top, the study from r²SCAN's energies, in the same gap, has (+2/+1) at 0.30 eV; (+1/0) not settled.", "At a charge of +1, with two unpaired electrons and 96% of the atoms' spin on one Mn, it has 4 O at 1.71 Å, where Pb had 4 O at 2.05 to 2.09 Å.", "At a charge of +3 the run of a structure that isn't among the stable ones in r²SCAN didn't finish soundly, and is left out.", "Where Mn has a partly filled d or f shell, its levels are less sure, since its structures and spins come from semilocal functionals, and a hybrid too can misplace such a shell. At a charge of +3 a state with two unpaired electrons lay lowest in PBEsol, but had some of its charge in a band. So the one that was kept, with no unpaired electrons, may be an excited state, and that charge more stable than it seems.", "The remaining notes are on the crystal's structure and ground state.", "Learned potentials relaxed some other structures of this formula and put them higher, and DFT didn't calculate them, so one may still be lower."]}, "run_times": {"this_property": ["Our DFT code, r²SCAN single point (18 atoms, 32 k-points): 19 s on 4 vCPUs (AMD EPYC).", "Our DFT code, HSE06 single point (18 atoms, 32 k-points): 1.8 min on 16 vCPUs (AMD EPYC).", "Our DFT code, r²SCAN single point with band energies (18 atoms, 75 k-points, bands at 4 k-points): 8 s on 16 vCPUs (AMD EPYC).", "Our DFT code, r²SCAN DFPT Γ-point phonons, permittivity and Born charges with their ground state (18 atoms, 60 k-points, further k-points of its own for the field's response): 94 s on 16 vCPUs (AMD EPYC).", "pydefect, finite-size charge corrections, 22 runs: 2 to 3 s each on 4 vCPUs, summing to 50 s.", "Its runs, timed or not, include those on the perfect crystal, and the semilocal search for the defect's structures."]}}